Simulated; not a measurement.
{"formula": "NaSn2", "space_group": "C2/m", "property": "elastic stiffness", "method": {"name": "r²SCAN, from the stresses under strains of about 1% with the atoms relaxed, at 0 K", "program": "dft", "known_error": "In our tests of r²SCAN on semiconductors and insulators without moments, the bulk modulus was typically 6% from the measured one (167 crystals), and the shear modulus 4%, mostly too high (57). The strained cells have tetrahedra with Blöchl's correction."}, "notes": ["The constants are the independent ones, in Voigt's notation, with x along a and y in the plane of a and b.", "The first three moduli are a polycrystal's, as Hill's means of Reuss's and Voigt's bounds, and they give the sound speeds and the Debye temperature. The hydrostatic bulk modulus is a single crystal's, in the limit of zero pressure. The minimum conductivity is Cahill's estimate of what vibrations alone would carry in the same solid fully disordered, at high temperature, and isn't the crystal's.", "An elastically stable crystal can still have unstable vibrations.", "The values leave out spin–orbit coupling."], "caution": "The crystal's structure or ground state is in some doubt; see the notes after the results.", "values": {"bulk_modulus_GPa": 29.6, "shear_modulus_GPa": 17.5, "young_modulus_GPa": 43.9, "poisson_ratio": 0.25, "elastically_stable": true, "elastic_constants_GPa": {"C11": 65.5, "C12": 7.1, "C13": 19.5, "C22": 75.4, "C23": 13.4, "C33": 47.3, "C44": 13.2, "C55": 19.3, "C66": 11.4, "C15": -0.6, "C25": 0.3, "C35": 0.4, "C46": 0.0}, "density_g_per_cm3": 4.88, "hydrostatic_bulk_modulus_GPa": 29.4, "bulk_modulus_bounds_GPa": [29.4, 29.8], "shear_modulus_bounds_GPa": [16.3, 18.7], "universal_anisotropy_index": 0.72, "bulk_over_shear_modulus": 1.69, "young_moduli_along_x_y_z_GPa": [57.4, 71.6, 39.8], "linear_compressibilities_along_x_y_z_per_TPa": [9.96, 9.79, 14.3], "longitudinal_sound_speed_km_per_s": 3.29, "transverse_sound_speed_km_per_s": 1.89, "mean_sound_speed_km_per_s": 2.1, "debye_temperature_K": 203, "minimum_lattice_thermal_conductivity_W_per_m_K": 0.41}, "structure": {"cell": {"a": 13.569, "b": 6.935, "c": 15.448, "beta": 102.61}, "sites": [["Na", "4g", 0, 0.2503, 0], ["Na", "4i", 0.1233, 0, 0.4366], ["Na", "4i", 0.2283, 0, 0.9113], ["Na", "4i", 0.415, 0, 0.583], ["Sn", "4i", 0.1735, 0, 0.1149], ["Sn", "4i", 0.3841, 0, 0.1157], ["Sn", "8j", 0.0448, 0.2136, 0.7468], ["Sn", "8j", 0.1534, 0.2855, 0.6064], ["Sn", "8j", 0.1695, 0.2843, 0.2528]], "relaxed_in": "r²SCAN", "starting_structure": "a measured one from the Crystallography Open Database"}, "ground_state": {"method": "r²SCAN", "program": "dft", "energy_above_hull_meV_per_atom": 12, "magnetic_order": "none"}, "notes_on_the_results": {"notes": ["The remaining notes are on the crystal's structure and ground state.", "The ground state's band edges weren't searched for again with spin–orbit coupling, so its gap with that may be too wide.", "In r²SCAN, a gap as narrow as this crystal's is often half the real one, or less."]}, "run_times": {"this_property": ["r²SCAN relaxation in a fixed cell for the elastic constants, 9 runs (24 atoms, 256 k-points): from 72 s (5 steps) to 3.3 min (4 steps) on 16 vCPUs, summing to 22 min.", "r²SCAN single point for the elastic constants (24 atoms, 256 k-points): 29 s on 16 vCPUs (AMD EPYC).", "Together these used 5.9 vCPU-hours."]}}